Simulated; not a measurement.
{"formula": "In0.938Rh0.062N", "space_group": "P6_3mc", "property": "random alloy", "of": {"alloy": "In1-xRhxN", "x": 0.062}, "method": {"name": "r²SCAN on a special quasirandom cell of 64 atoms, at 0 K and without the entropy of mixing", "program": "The DFT code, and icet 4.0 for the arrangement", "known_error": "We have no test on such alloys, and in our tests on eight alloys of two metals, the mixing energy missed the measured or fitted one by 17 meV per atom on average, and by 48 in Cu–Au."}, "notes": ["In our tests two codes' mixing energies differed by up to 1.3 meV per atom, which here would be 0.04 eV in the interaction parameter.", "In our tests on metals, r²SCAN made strong magnets' moments 14% too large on average, and gave moments to many that have no magnetic order, which can also shift a mixing energy.", "Without a U, r²SCAN's gap in a compound with moments on an open d shell can be several times too narrow, or missing.", "Spin–orbit coupling is left out, though it is strong on Rh, and can change or remove the moments, and with them the order and any gap.", "The cell holds only 2 Rh atoms, so it is a rough stand-in for a random alloy.", "The distances are means over each shared site's 4 nearest atoms.", "The formation energy is relative to tetragonal In, fcc Rh and N₂ molecules."], "caution": "Some of these results are doubtful; see the notes after them.", "structure": {"cell": {"a": 3.537, "c": 5.707}, "sites": [[{"In": 0.938, "Rh": 0.062}, "2b", "1/3", "2/3", 0], ["N", "2b", "1/3", "2/3", 0.3797]], "relaxed_in": "r²SCAN", "starting_structure": "one between the relaxed InN and RhN, both begun in the structure of InN, which is a measured one from the Crystallography Open Database"}, "values": {"mixing_energy_meV_per_atom": 60.1, "interaction_parameter_eV_per_shared_site": 2.052, "formation_energy_eV_per_atom": -0.003, "net_spin_moment_μB_per_atom": 0.02, "mean_sizes_of_spin_moments_in_atomic_spheres_μB": {"Rh": 0.28}, "density_g_per_cm3": 6.88, "volume_Å3_per_atom": 15.46, "volume_above_vegards_law_percent": 0.7, "mean_nearest_neighbour_distances_Å": {"In–N": 2.17, "Rh–N": 2.03}}, "ground_state": {"method": "r²SCAN", "program": "dft", "energy_above_hull_meV_per_atom": 123}, "notes_on_the_results": {"notes": ["The cell has no gap in r²SCAN, so HSE06 wasn't run.", "By a learned potential, RhN would distort in this structure and gain 62 meV per atom. Its energy and volume leave that out, while the alloy's cell was free to distort, so the mixing energy may be too low, and the departure from Vegard's law may be the distortion's.", "Among measured and predicted phases the hull is of InN (P6_3mc), solid N2 (Pa-3) and RhIn3 (P4_2/mnm), and lies 63 meV per atom below the end members in this structure, from which the mixing energy is taken.", "The mixing energy takes the end members on the cell's own k-points, and would be 60.1 meV per atom with them on their usual meshes. In our tests on small cells of metals, the k-points left errors of up to 4 meV per atom in the mixing energy.", "Neither end member was found to have moments, and the cell was started with parallel spins on Rh. Another cell, which was started without spin, gave a mixing energy of 61.6 meV per atom, at x = 0.0625. No other start was tried, so a lower state may exist.", "The structure is the supercell's average, in InN's symmetry, and the atoms lie up to 0.27 Å from its sites. A learned potential took the relaxation's first steps, and DFT finished it."]}, "run_times": {"this_property": ["r²SCAN single point, 3 runs (4 atoms): from 3 s (600 k-points, light settings) to 5 s (196 k-points, spin-polarised) on 4 vCPUs (AMD EPYC), summing to 12 s.", "r²SCAN single point (4 atoms, 2,880 k-points): 15 s on 16 vCPUs (AMD EPYC).", "r²SCAN relaxation (4 atoms, 847 k-points, 5 steps): 7 s on 4 vCPUs (AMD EPYC).", "r²SCAN relaxation (4 atoms, 4,332 k-points, 3 steps): 8 s on 16 vCPUs (AMD EPYC).", "r²SCAN single point with band energies, 2 runs (4 atoms, 847 k-points): 3 s (bands at 3 k-points) and 6 s (bands at 300 k-points) on 4 vCPUs (AMD EPYC).", "The learned potential PET-MAD, first guess at the structure, which DFT may not use (4 atoms): 13 s on 4 vCPUs (AMD EPYC).", "r²SCAN single point, 11 runs: from 5 s (4 atoms, 726 k-points, light settings) to 17 s (8 atoms, 432 k-points, spin-polarised, light settings) on 4 vCPUs (AMD EPYC), summing to 1.7 min.", "r²SCAN single point, 4 runs: from 8 s (8 atoms, 432 k-points, spin-polarised, light settings) to 9.2 min (64 atoms, 180 k-points, spin-polarised) on 16 vCPUs (AMD EPYC), summing to 14 min.", "r²SCAN relaxation, 3 runs (4 atoms): from 7 s (405 k-points, 4 steps) to 14 s (882 k-points, 10 steps) on 4 vCPUs (AMD EPYC), summing to 30 s.", "r²SCAN relaxation, 3 runs: from 14 s (4 atoms, 5,292 k-points, 7 steps) to 7.3 min (64 atoms, 48 k-points, spin-polarised, 6 steps) on 16 vCPUs (AMD EPYC), summing to 9.4 min.", "r²SCAN single point with band energies (4 atoms, 1,183 k-points, bands at 348 k-points): 12 s on 4 vCPUs (AMD EPYC).", "The learned potential PET-OMat, relaxations of the shaken end members, with the choice of their supercell (64 atoms): 84 s on 4 vCPUs (AMD EPYC).", "icet and the learned potential PET-OMat, search for a special quasirandom structure, and its relaxation to start DFT from (64 atoms): 27 s on 4 vCPUs (AMD EPYC).", "r²SCAN relaxation, unconverged (64 atoms, 48 k-points, 7 steps): 5.0 min on 16 vCPUs (AMD EPYC).", "Together these used 8.1 vCPU-hours.", "Its runs, timed or not, include those on its pure end members."]}}